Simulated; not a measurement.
{"formula": "BiMgF6", "space_group": "P-31c", "property": "orbital make-up of the electronic states", "method": {"name": "r²SCAN, with Löwdin's projections of the states", "program": "our DFT code", "known_error": "In our tests on 61 crystals, our DFT code and VASP agreed within 0.05 eV on a centre and 1 point on a share nine times in ten, but another choice of orbitals often changes a share by 10 to 60% of itself, and typically moves a centre by 0.1 eV, or by 0.3 for an early metal's d and 0.7 for a metal's p."}, "notes": ["Our DFT code projects the states on free atoms' orbitals, made orthogonal by Löwdin's method, and our own script averages over energy, so counts and shares are approximate.", "A shell's centre is the mean energy of the middle 80% of its filled states, over all its element's atoms, and its marks are the means around their 10% and 90% points. Its count includes its share of the bonds, so a formally empty shell has one too.", "What a shell has below the lowest energy that is counted, as in the 2s bands of N, O and F, is left out, so its count can be short.", "Energies are from the valence-band top, and states are counted down to −12 eV, or −17 for Bi 6s. A shell may have gaps between its marks, so its centre is a mean and needn't be a level. Weight in a distant band can pull a mark far out, and the centre too.", "The shares of the highest filled and the lowest empty state are means over any states that are degenerate with them. Those within 0.3 eV can differ, since a flatter band nearby can outweigh that state.", "The rest of the states lies in shells that aren't named, such as most elements' outer s, or in no orbital, as between the atoms. Most metals' empty p shells aren't projected on, so their neighbours' counts and shares take in part of that weight.", "These states are calculated without spin–orbit coupling, which would split Bi 6p.", "The remaining notes are on the crystal's structure and ground state.", "r²SCAN can choose the wrong magnetic order, or give one to a crystal that really has none."], "caution": "The crystal's structure or ground state is in some doubt; see the notes after the results.", "structure": {"cell": {"a": 5.136, "c": 9.771}, "sites": [["Bi", "2b", 0, 0, 0], ["Mg", "2c", "1/3", "2/3", 0.25], ["F", "12i", 0.0281, 0.3496, 0.1291]], "relaxed_in": "r²SCAN", "starting_structure": "a calculated one from the Alexandria database"}, "values": {"filled_shells": {"Bi 6s": {"electrons_per_atom": 1.5, "centre_eV": -7.86, "lower_mark_eV": -9.7, "upper_mark_eV": 0.0}, "Bi 6p": {"electrons_per_atom": 0.9, "centre_eV": -4.93, "lower_mark_eV": -5.5, "upper_mark_eV": -3.6}, "F 2p": {"electrons_per_atom": 5.6, "centre_eV": -3.25, "lower_mark_eV": -5.1, "upper_mark_eV": -2.3}}, "shares_within_0.3_eV_of_the_valence_band_top_percent": {"F 2p": 63, "Bi 6s": 34, "the rest": 3}, "shares_within_0.3_eV_of_the_conduction_band_bottom_percent": {"F 2p": 62, "Bi 6s": 34, "the rest": 4}, "shares_of_the_highest_filled_state_percent": {"F 2p": 63, "Bi 6s": 35, "the rest": 2}, "shares_of_the_lowest_empty_state_percent": {"F 2p": 60, "Bi 6s": 31, "the rest": 8}}, "ground_state": {"method": "r²SCAN", "program": "our DFT code", "energy_above_hull_meV_per_atom": 74, "magnetic_order": "antiferromagnetic"}, "notes_on_the_results": {"notes": ["The remaining notes are on the crystal's structure and ground state.", "In r²SCAN, a gap as narrow as this crystal's is often half the real one, or less.", "By the formula's charges, its Bi has a partly filled s shell, so in the real crystal those ions may split into two valences, and have no moments. In our tests the lowest forms of BaBiO₃, SrBiO₃ and BiO₂ had two Bi sites and no moments."]}, "run_times": {"this_property": ["Our DFT code, r²SCAN single point with density of states (16 atoms, 147 k-points, 1,014-point k-mesh for the density of states, spin-polarised): 35 s on 16 vCPUs (AMD EPYC)."]}}